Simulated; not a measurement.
{"formula": "Y2AuGa8", "space_group": "P4/mmm", "property": "Mössbauer parameters", "of": {"nucleus": "197Au"}, "method": {"name": "r²SCAN", "program": "dft", "known_error": "Those of linear gold(I) were 11 to 38% too small, and those of square-planar gold(III) up to 1.9 mm/s off, most of all where the measured one is near zero."}, "notes": ["Spin–orbit coupling is left out, which can move the gradients at and beside Au. In our tests it moved some heavy elements' by next to nothing, and Bi's in Bi₂Se₃ by over half.", "The line was fitted to shifts from −1.47 to +2.45 mm/s, so one outside that range may be further off."], "values": {"sites": {"Au": {"isomer_shift_mm_per_s": null, "quadrupole_splitting_mm_per_s": 0.38, "Vzz_1e21_V_per_m2": 3.62, "asymmetry": 0, "Vzz_axis": "along c"}}}, "structure": {"cell": {"a": 4.355, "c": 11.125}, "sites": [["Y", "2g", 0, 0, 0.3146], ["Au", "1a", 0, 0, 0], ["Ga", "2e", 0, 0.5, 0.5], ["Ga", "2h", 0.5, 0.5, 0.3061], ["Ga", "4i", 0, 0.5, 0.1322]], "relaxed_in": "r²SCAN", "starting_structure": "a calculated one from the Alexandria database"}, "ground_state": {"method": "r²SCAN", "program": "dft", "energy_above_hull_meV_per_atom": 82, "magnetic_order": "none"}, "notes_on_the_results": {"notes": ["The parameters are for atoms at rest. Velocities are for the γ ray of 77.3 keV. The splitting has the sign of eQVzz, for the ground level's tabulated quadrupole moment Q of +547 mb (Stone, IAEA, INDC(NDS)-0833, 2021).", "At Au the isomer shift comes out as +3.14 mm/s.", "At Au, a coarser mesh of k-points changes the quadrupole splitting by 0.06 mm/s.", "By Löwdin's projections in the DFT code, Au's d orbitals hold 9.47 electrons, and dxy + dx²−y² − (dxz + dyz)/2 − dz² is −0.01, with z along the axis of Vzz. These counts move charge from anions to cations, so they compare only between sites with like neighbours, and to about 0.03 electron. A positive imbalance makes Vzz more positive, but uneven p orbitals, which aren't counted, often outweigh it.", "The isomer shift is against a source in Pt, from the density at the nucleus by a straight line that is fitted to the measured shifts of 12 sites. It misses those by nearly a fifth of their range, so the shift isn't given as a value."]}, "run_times": {"this_property": ["r²SCAN single point with electric field gradients (11 atoms, 864 k-points): 28 s on 4 vCPUs (Intel Xeon).", "r²SCAN single point with electric field gradients on a coarser k-mesh as a check (11 atoms, 384 k-points): 29 s on 4 vCPUs (Intel Xeon).", "r²SCAN single point (11 atoms, 384 k-points): 24 s on 4 vCPUs (AMD EPYC).", "Together these used 5.4 vCPU-minutes."]}}